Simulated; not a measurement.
{"formula": "SrMnN2", "space_group": "P2_1/c", "property": "magnetocrystalline anisotropy and orbital moments", "method": {"name": "r²SCAN with spin–orbit coupling, in the projected form, by second variation, without the spins' canting", "program": "dft", "known_error": "Our tests hardly cover such a crystal, and so don't give its error. r²SCAN has no unique form for spins that can tilt. On 60 random magnets with small cells, in the DFT code but with older PAW data and coarser k-meshes, the spin–orbit part in its multicollinear form, which we trust less, differed from the projected form's by a median of 21%, and had the other sign for 6."}, "notes": ["In the calculated order, spins are opposed in all of the Mn–Mn pairs at 2.49 Å and in none at 3.21 Å. The real crystal's pattern can be another.", "The anisotropy is for 0 K, and includes the dipolar energy. We haven't tested the orbital moments against measurements.", "An element's sites are numbered as they come in the structure.", "The remaining notes are on the crystal's structure and ground state.", "r²SCAN can choose the wrong magnetic order, or give one to a crystal that really has none."], "caution": "The crystal's structure or ground state is in some doubt; see the notes after the results.", "structure": {"cell": {"a": 6.028, "b": 7.492, "c": 5.522, "beta": 112.24}, "sites": [["Sr", "4e", 0.1597, 0.081, 0.3262], ["Mn", "4e", 0.3835, 0.6407, 0.4317], ["N", "4e", 0.2875, 0.0915, 0.9218], ["N", "4e", 0.2475, 0.712, 0.0885]], "relaxed_in": "r²SCAN", "starting_structure": "a calculated one from the Materials Project"}, "values": {"anisotropy_constant_MJ_per_m3": 0.23, "anisotropy_energy_meV_per_magnetic_atom": 0.084, "easy_axis": "[−0.37 0 1]", "hard_axis": "b", "direction_is_clear_of_the_known_error": null, "orbital_moments_μB": {"spins along [−0.37 0 1]": {"Mn": -0.011, "N2": 0.0}, "spins along [403]": {"Mn": -0.013, "N2": -0.003}}}, "ground_state": {"method": "r²SCAN", "program": "dft", "energy_above_hull_meV_per_atom": 31, "magnetic_order": "antiferromagnetic"}, "notes_on_the_results": {"notes": ["These values may be far off, even in sign, since it is an insulator whose Mn has 3 of one spin's d orbitals, and none of the other's, over 80% full, but doesn't lie in an octahedron of anions.", "Spin–orbit coupling is added to the collinear state by second variation. In r²SCAN the spin moments within atomic spheres are Mn ±1.91, N2 ±0.09 μB. Without spin–orbit coupling, and on a rough k-mesh, the gap is about 0.2 eV.", "The easiest direction comes out as [−0.37 0 1]. Spins along [403] cost 0.084 meV per magnetic atom more, and along b, the hardest, 0.264. The barrier between the first two is K = 0.234 MJ/m³, to within about 0.032 from the k-points and their smearing. In our tests on insulators semilocal functionals have missed by as much as this K, so which direction is easiest is in some doubt.", "In meV per magnetic atom, the energy along [403] less that along [−0.37 0 1] is made of +0.068 from spin–orbit coupling in second variation and +0.016 from the dipolar fields between the atoms (without a sample's shape). Half the change in each element's spin–orbit energy is Sr −0.010, Mn +0.073, N +0.006. That splits what two elements cause together equally between them, and would add up to the first part if second order were exact.", "Orbital moments are means over a site's atoms, projected on orthogonalised (Löwdin) atomic orbitals, in second variation, and positive where parallel to the atom's spin.", "The dipolar part is summed over the spin density of the run without spin–orbit coupling. It leaves out each atom's field on itself, taking an atom to be all the points that lie nearest to it. With touching spheres as the atoms, it would be +0.018 meV per magnetic atom, in place of +0.016.", "In its projected form, r²SCAN sees the spin density only along the direction that is being tested, so a tilt of the spins away from that direction has no exchange field. Symmetry lets the spins cant when they lie along some of these directions. The projected form leaves out the energy of that canting, which can exceed the whole anisotropy, and reverse its sign. Second variation in the multicollinear form, which includes canting but can also give an ion a false anisotropy, above all one of spin ½, would make the whole energy along [403] less that along [−0.37 0 1] +0.097 meV per magnetic atom, in place of +0.084.", "The finest k-mesh has 720 points, with a smearing of 0.05 eV. The directions are compared by their free energies at that smearing. The PAW data and the cutoff, of 561 eV, are the defaults of the DFT code.", "The remaining notes are on the crystal's structure and ground state.", "Calculated moments can open a gap as narrow as this crystal's in one that is really a metal, as r²SCAN's do in TaSe₂, though a real gap may also be wider."]}, "run_times": {"this_property": ["r²SCAN single point (16 atoms, 90 k-points, spin-polarised): 34 s on 4 vCPUs (Intel Xeon).", "NumPy and SciPy, dipolar sum over the spin density: 10 s on 4 vCPUs (Intel Xeon).", "r²SCAN single point with force-theorem magnetic anisotropy, continued from the converged state, 2 runs (16 atoms, 90 k-points, 720-point k-mesh for the non-self-consistent bands, spin-polarised): 6.0 to 6.3 min each on 4 vCPUs (Intel Xeon).", "Together these used 52 vCPU-minutes."]}}